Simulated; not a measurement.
{"formula": "Ti2FeIr2CuIn2", "space_group": "P-4m2", "property": "magnetocrystalline anisotropy and orbital moments", "method": {"name": "r²SCAN with spin–orbit coupling, in the projected form, by second variation, summed by tetrahedra", "program": "dft", "known_error": "On 20 ferromagnetic metals in our tests, given their measured structures and orders, it had the measured easy direction for 16 and the anisotropy constant within a factor of two for 10, but another order can reverse its sign. r²SCAN has no unique form for spins that can tilt. On 60 random magnets with small cells, in the DFT code but with smearing, older PAW data and coarser k-meshes, the spin–orbit part in its multicollinear form, which we trust less, differed from the projected form's by a median of 21%, and had the other sign for 6. In the projected form, second variation came within 10% of self-consistent runs for 56 of the 58 of those that had both."}, "notes": ["In the calculated order, spins are opposed in all of the Fe–Fe pairs at 4.42 Å and in none at 6.25 Å. The real crystal's pattern can be another.", "With so heavy an element, second variation can be a third off a self-consistent result.", "The anisotropy is for 0 K, and includes the dipolar energy. We haven't tested the orbital moments against measurements.", "An element's sites are numbered as they come in the structure.", "The remaining notes are on the crystal's structure and ground state.", "r²SCAN puts the magnetic metals Cr, Fe and Co too low in energy beside many of their compounds, so one that has been made can seem unstable, most of all where that element is among its competing phases.", "r²SCAN can give a metal moments that are too large, or that the real one lacks, and can choose the wrong order."], "structure": {"cell": {"a": 4.418, "c": 6.306}, "sites": [["Ti", "2g", 0, 0.5, 0.2423], ["Fe", "1a", 0, 0, 0], ["Ir", "1b", 0.5, 0.5, 0], ["Ir", "1d", 0, 0, 0.5], ["Cu", "1c", 0.5, 0.5, 0.5], ["In", "2g", 0, 0.5, 0.7475]], "relaxed_in": "r²SCAN", "starting_structure": "a calculated one from the Open Quantum Materials Database"}, "values": {"anisotropy_constant_MJ_per_m3": 1.09, "anisotropy_energy_meV_per_magnetic_atom": 0.84, "easy_axis": "c", "direction_is_clear_of_the_k_point_error": true, "orbital_moments_μB": {"spins along c": {"Fe": 0.074, "Ir2": 0.017}, "spins along a": {"Fe": 0.07, "Ir2": 0.03}}}, "ground_state": {"method": "r²SCAN", "program": "dft", "energy_above_hull_meV_per_atom": 94, "magnetic_order": "antiferromagnetic"}, "notes_on_the_results": {"notes": ["Spin–orbit coupling is added to the collinear state by second variation. In r²SCAN the spin moments within atomic spheres are Fe ±2.60, Ir2 ±0.14 μB.", "The easy axis is c. Spins at right angles to it, along a, cost 0.84 meV per magnetic atom more, so K = 1.09 MJ/m³, to within about 0.05 from the k-points and how they are summed.", "In meV per magnetic atom, the energy along a less that along c is made of +0.74 from spin–orbit coupling in second variation with smearing, +0.08 from removing the smearing and +0.01 from the dipolar fields between the atoms (without a sample's shape). Half the change in each element's spin–orbit energy is Ti +0.00, Fe +0.03, Ir +0.62, Cu −0.01, In +0.01. That splits what two elements cause together equally between them, and would add up to the first part if second order were exact.", "Orbital moments are means over a site's atoms, projected on orthogonalised (Löwdin) atomic orbitals, in second variation, and positive where parallel to the atom's spin.", "The dipolar part is summed over the spin density of the run without spin–orbit coupling. It leaves out each atom's field on itself, taking an atom to be all the points that lie nearest to it.", "In its projected form, r²SCAN sees the spin density only along the direction that is being tested, so a tilt of the spins away from that direction has no exchange field.", "The finest k-mesh has 5,832 points. The directions' energies are summed on it by tetrahedra, which have no smearing but converge more slowly with the k-mesh. The density, the spin and orbital moments and the elements' shares have a Gaussian smearing of 0.1 eV. The PAW data and the cutoff, of 627 eV, are the defaults of the DFT code."]}, "run_times": {"this_property": ["r²SCAN single point (16 atoms, 216 k-points, spin-polarised): 63 s on 8 vCPUs (Intel Xeon).", "NumPy and SciPy, dipolar sum over the spin density: 10 s on 8 vCPUs (Intel Xeon).", "r²SCAN single point with force-theorem magnetic anisotropy, continued from the converged state, 2 runs (16 atoms, 216 k-points, spin-polarised): 9.7 min (1,728-point k-mesh for the non-self-consistent bands) and 20 min (5,832-point k-mesh for the non-self-consistent bands) on 8 vCPUs (Intel Xeon).", "Together these used 4.1 vCPU-hours."]}}